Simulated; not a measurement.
{"formula": "Ca2NiSn3", "space_group": "Cm", "property": "relaxed structure and formation energy", "method": {"name": "r²SCAN", "program": "dft", "known_error": "On alloys and other crystals with few anions or none in our tests, it missed measured formation enthalpies by 0.05 eV per atom and volumes by 1.5% on average. Its competing phases and elements may have used any of our builds. Put on one zero, their energies agreed within 0.13 meV per atom in nine of ten, but about one magnetic run in fifty ended in another state."}, "notes": ["A learned potential took the relaxation's first steps, and DFT finished it. No distortion of lower symmetry was looked for, except any that an order of spins or orbitals brings, so the crystal may be unstable against one.", "The values with spin–orbit coupling rest on a further run, with no atom moved. All the others leave it out.", "The hull is built from a list of measured and predicted phases of these elements, in the same method. Most of those were relaxed by a learned potential and then loosely by DFT, which in a few left the potential's cell as it was.", "In our tests the cohesive energies of 22 transition metals missed by 0.4 eV per atom on average, and a compound carries its elements' errors in proportion.", "The states at the Fermi level are averaged over about 0.1 eV.", "A label such as Ca1 counts that element's sites, in the structure's order.", "The formation energy is relative to fcc Ca, ferromagnetic fcc Ni and grey Sn.", "Our list of phases has no other structure of this formula, so none was compared.", "r²SCAN puts grey tin, the reference for Sn, about 0.1 eV per atom too far below white tin, the metal (against the real difference in Mehl et al., arXiv:2010.07168). So a metal's formation energy can be about 0.1 eV too high for each Sn atom, as our fit to measured intermetallics also finds, with a wide scatter. That changes its energy above the hull only where elemental Sn is a competing phase."], "structure": {"cell": {"a": 11.02, "b": 4.656, "c": 7.68, "beta": 131.96}, "sites": [["Ca", "2a", 0, 0, 0], ["Ca", "2a", 0.1125, 0, 0.5872], ["Ni", "2a", 0.3666, 0, 0.5254], ["Sn", "2a", 0.3784, 0, 0.1993], ["Sn", "2a", 0.6569, 0, 0.9138], ["Sn", "2a", 0.7403, 0, 0.4159]], "relaxed_in": "r²SCAN", "before_relaxation": {"source": "a calculated one from the Alexandria database", "space_group": "Cm", "cell": {"a": 11.069, "b": 4.718, "c": 7.668, "beta": 131.56}, "sites": [["Ca", "2a", 0, 0, 0], ["Ca", "2a", 0.1159, 0, 0.5912], ["Ni", "2a", 0.3666, 0, 0.531], ["Sn", "2a", 0.3797, 0, 0.2023], ["Sn", "2a", 0.6586, 0, 0.9162], ["Sn", "2a", 0.7416, 0, 0.414]]}}, "values": {"formation_energy_eV_per_atom": -0.491, "energy_above_hull_meV_per_atom": 82, "cohesive_energy_eV_per_atom": 3.59, "band_gap_eV": 0.0, "states_at_fermi_level_per_eV_per_atom": 0.58, "unenhanced_sommerfeld_coefficient_mJ_per_K2_per_mol_of_atoms": 1.38, "density_g_per_cm3": 5.61, "volume_Å3_per_atom": 24.42, "magnetic_order": "none", "formation_energy_with_spin_orbit_eV_per_atom": -0.491, "band_gap_with_spin_orbit_eV": 0.0, "states_at_fermi_level_with_spin_orbit_per_eV_per_atom": 0.58, "dimensions_of_bonding": 3, "is_polar": true, "nearest_neighbours_Å": {"Ni–Sn": 2.52, "Ca–Ni": 3.14, "Ca–Sn": 3.21}, "neighbours": {"Ca1": "9 Sn at 3.22 to 3.51 Å, 3 Ni (1 at 3.29 and 2 at 3.70 Å) and 3 Ca (1 at 3.79 and 2 at 3.95 Å)", "Ca2": "3 Ni (1 at 3.14 and 2 at 3.36 Å), 8 Sn at 3.21 to 3.50 Å and 3 Ca (1 at 3.79 and 2 at 3.95 Å) [1 more Sn at 4.15 Å]", "Ni": "4 Sn (1 at 2.52, 2 at 2.55 and 1 at 2.59 Å) and 6 Ca at 3.14 to 3.70 Å", "Sn1": "1 Ni at 2.59 Å, 3 Sn (2 at 3.00 and 1 at 3.13 Å) and 6 Ca at 3.27 to 3.51 Å", "Sn2": "1 Ni at 2.52 Å, 3 Sn (2 at 3.00 and 1 at 3.31 Å) and 5 Ca (2 at 3.21, 2 at 3.22 and 1 at 3.37 Å)", "Sn3": "2 Ni at 2.55 Å (132° apart), 2 Sn at 3.13 and 3.31 Å and 6 Ca at 3.34 to 3.41 Å"}, "lowest_mixture_of_other_formulas": [{"formula": "CaSn", "space_group": "Cmcm", "share_of_atoms": 0.611, "formation_energy_eV_per_atom": -0.75, "structure_is_from": "the Materials Project"}, {"formula": "Ni6Sn5", "space_group": "C2/c", "share_of_atoms": 0.306, "formation_energy_eV_per_atom": -0.226, "structure_is_from": "our own calculations"}, {"formula": "CaSn2", "space_group": "R-3m", "share_of_atoms": 0.083, "formation_energy_eV_per_atom": -0.548, "structure_is_by_analogy": true}], "energy_above_that_mixture_meV_per_atom": 82}, "notes_on_the_results": {"notes": ["No lower state came from starting with parallel or opposed spins."]}, "run_times": {"relaxation_and_ground_state": ["The learned potential PET-OMat, first guess at the structure, which DFT may not use (6 atoms): 10 s on 4 vCPUs (AMD EPYC).", "r²SCAN single point, 7 runs (6 atoms): from 14 s (240 k-points, light settings) to 30 s (648 k-points) on 4 vCPUs (AMD EPYC), summing to 2.4 min.", "r²SCAN single point, 4 runs (12 atoms, spin-polarised, light settings): from 7 s to 19 s (both of those: 120 k-points) on 16 vCPUs, summing to 51 s.", "r²SCAN relaxation (6 atoms, 288 k-points, 7 steps): 10 s on 16 vCPUs (AMD EPYC).", "r²SCAN single point with band energies (6 atoms, 320 k-points, bands at 404 k-points): 18 s on 16 vCPUs (AMD EPYC).", "r²SCAN single point with density of states (6 atoms, 144 k-points, 1,152-point k-mesh for the density of states): 12 s on 16 vCPUs (AMD EPYC).", "r²SCAN+SOC single point with density of states (6 atoms, 144 k-points, 1,152-point k-mesh for the density of states): 52 s on 16 vCPUs (AMD EPYC).", "Together these used 48 vCPU-minutes."]}}